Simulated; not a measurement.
{"formula": "Tl2SnBr6", "space_group": "I4/m", "property": "Bader charges", "method": {"name": "r²SCAN+rVV10, with Bader's analysis of the density", "program": "our DFT code", "known_error": "In our tests on over 100 crystals, our DFT code's and VASP's mean charges of an element differed by 0.01 e in the median, and by about 0.3 e at most, in perchlorates, where our DFT code's match a calculation with all the electrons."}, "notes": ["A Bader charge is not an oxidation state: in a salt it's usually smaller, and in an alloy it also counts how the atoms share the space.", "Our own script averages the atoms' charges, and gives any maximum of the density on a bond between two like atoms of a non-metal or metalloid to those atoms.", "The values leave out spin–orbit coupling.", "The remaining notes are on the crystal's structure and ground state.", "Without spin–orbit coupling, the gap in r²SCAN+rVV10 of a halide of Tl or Pb is typically about 10% too narrow."], "values": {"mean_charges_e": {"Tl": 0.74, "Sn": 1.79, "Br": -0.55}, "mean_basin_volumes_Å3": {"Tl": 31.7, "Sn": 14.3, "Br": 34.0}}, "structure": {"cell": {"a": 7.205, "c": 10.85}, "sites": [["Tl", "4d", 0, 0.5, 0.25], ["Sn", "2a", 0, 0, 0], ["Br", "4e", 0, 0, 0.2425], ["Br", "8h", 0.2084, 0.2958, 0]], "relaxed_in": "r²SCAN+rVV10", "starting_structure": "a calculated one, made by putting other elements into a structure from the Materials Project or the Crystallography Open Database and relaxing it with the learned potential PET-OMat"}, "ground_state": {"method": "r²SCAN+rVV10", "program": "our DFT code", "energy_above_hull_meV_per_atom": 0, "magnetic_order": "none"}, "run_times": {"this_property": ["Our DFT code, r²SCAN+rVV10 single point with Bader charges (9 atoms, 5×5×5 k-mesh): 45 s on 4 vCPUs (Intel Xeon)."]}}